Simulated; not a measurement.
{"formula": "Ti7GaN2", "space_group": "Fm-3m", "property": "electric field gradients and quadrupole couplings", "method": {"name": "r²SCAN", "program": "dft", "known_error": "In our tests on 74 crystals, none a known magnet or with a U, 83 quadrupole couplings lay typically 10% from the measured ones, but small ones can be far off, and in four salts with nearly degenerate d orbitals Fe's Mössbauer splittings were mostly 1.6 to 3 times too large."}, "notes": ["The gradients are for atoms at rest. Vzz is the tensor's principal value of largest size. A coupling is the size of eQVzz/h, for the isotope's tabulated quadrupole moment Q (Stone, IAEA, INDC(NDS)-0833, 2021). A site's number counts its element's sites in the structure's order.", "The gradients are those of the magnetic state, whose order, uneven filling of the orbitals or slight distortion can give a site a gradient or an asymmetry that the structure's symmetry forbids. Where it makes a site's atoms differ, the largest is given. An NQR line leaves out the hyperfine field of that order, which would split it.", "The remaining notes are on the crystal's structure and ground state.", "r²SCAN can give a metal moments that are too large, or that the real one lacks, and can choose the wrong order."], "values": {"sites": {"Ti1": {"Vzz_1e21_V_per_m2": 0.0}, "Ti2": {"Vzz_1e21_V_per_m2": -8.39, "asymmetry": 0.48, "Vzz_axis": "along ⟨100⟩ (towards a neighbouring N)", "isotope": "49Ti", "quadrupole_coupling_size_MHz": 50.1, "highest_NQR_line_MHz": 10.5}, "Ga": {"Vzz_1e21_V_per_m2": 0.0}, "N": {"Vzz_1e21_V_per_m2": 0.0}}}, "structure": {"cell": {"a": 8.257}, "sites": [["Ti", "4a", 0, 0, 0], ["Ti", "24d", 0, 0.25, 0.25], ["Ga", "4b", 0.5, 0.5, 0.5], ["N", "8c", 0.25, 0.25, 0.25]], "relaxed_in": "r²SCAN", "starting_structure": "a calculated one, made by putting other elements into a structure from the Materials Project or the Crystallography Open Database and relaxing it with the learned potential PET-OMat"}, "ground_state": {"method": "r²SCAN", "program": "dft", "energy_above_hull_meV_per_atom": 71, "magnetic_order": "ferromagnetic"}, "run_times": {"this_property": ["r²SCAN single point with electric field gradients, 2 runs (10 atoms, spin-polarised): 10 s (11×11×11 k-mesh) and 13 s (14×14×14 k-mesh) on 16 vCPUs (AMD EPYC)."]}}